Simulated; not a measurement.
{"formula": "TmZnSn2", "space_group": "P4/nmm", "property": "surface energy and work function", "of": {"face": "(0 0 1)", "terminations": ["2 Sn, with Tm at 2.44 Å beneath it as cut", "Tm, with Sn at 0.66 Å beneath it as cut"]}, "method": {"name": "r²SCAN on a slab", "program": "our DFT code", "known_error": "In our r²SCAN tests, work functions were 0.2 eV too low on average and up to 0.7 (37 faces of 16 crystals), and five elements' mean surface energies within 21% of measurement; compounds' are untested."}, "notes": ["The surface stress is rough: in our test on one face of a metal, it went from 0.8 to 1.9 N/m with the mesh and the thickness.", "The cut breaks 21.6 Tm–Sn (3.25 Å) bonds per nm², for the two new faces together.", "The slab's two sides differ, so its energy and stress are their means, and any pair of numbers is in the order of the terminations.", "The slab is bare and stoichiometric. A learned potential (PET-OMat) chose its cut and starting positions, from which r²SCAN relaxed it, with its middle held. A reconstruction may have been missed, and no other thickness was tried.", "The values leave out spin–orbit coupling.", "The remaining notes are on the crystal's structure and ground state.", "Tm is calculated as trivalent, with its 4f electrons held in the core, so their moment and levels are left out. Its PAW file is pslibrary's, regenerated with an added f projector that was set by agreement with VASP.", "r²SCAN puts grey tin, the reference for Sn, about 0.1 eV per atom too far below white tin, the metal (against the real difference in Mehl et al., arXiv:2010.07168). So a metal's formation energy can be about 0.1 eV too high for each Sn atom, as our fit to measured intermetallics also finds, with a wide scatter. That changes its energy above the hull only where elemental Sn is a competing phase.", "The ground state's values with spin–orbit coupling are our DFT code's without it, plus the changes that VASP finds in r²SCAN, since our DFT code can't add it with our PAW files that hold 4f electrons in the core."], "values": {"mean_surface_energy_J_per_m2": 1.0, "work_function_eV": [4.61, 3.27], "mean_tensile_surface_stress_averaged_over_directions_N_per_m": -0.1, "outer_atoms_move_out_from_slab_middle_A": [{"Sn": -0.07}, {"Tm": -0.33}]}, "structure": {"origin_choice": 2, "cell": {"a": 4.3, "c": 9.745}, "sites": [["Tm", "2c", 0.25, 0.25, 0.2496], ["Zn", "2a", 0.75, 0.25, 0], ["Sn", "2b", 0.75, 0.25, 0.5], ["Sn", "2c", 0.25, 0.25, 0.8179]], "relaxed_in": "r²SCAN", "starting_structure": "a calculated one from the Materials Project", "slab": {"atoms": 16, "thickness_A": 19.5, "surface_cell": {"a": 4.3, "b": 4.3, "gamma": 90.0}}}, "ground_state": {"method": "r²SCAN", "program": "our DFT code", "energy_above_hull_meV_per_atom": 33, "magnetic_order_without_4f_moments": "none"}, "notes_on_the_results": {"notes": ["Another cut of this face gives 0.99 J/m²."]}, "run_times": {"this_property": ["The learned potential PET-OMat, first guess at the structure, which DFT may not use (8 atoms): 8 s on 4 vCPUs (AMD EPYC).", "The learned potential PET-OMat, screening and relaxations of candidate slabs, 3 runs (at most 112 atoms): from 26 s (1 face) to 3.6 min (12 faces) on 16 vCPUs (AMD EPYC), summing to 4.6 min.", "Our DFT code, r²SCAN relaxation in a fixed cell, 4 runs (cell with vacuum): from 20 s (16 atoms, 81 k-points, 5 steps) to 2.0 min (32 atoms, 45 k-points, 11 steps) on 16 vCPUs (Intel Xeon), summing to 4.5 min.", "Our DFT code, r²SCAN single point, 5 runs: from 25 s (32 atoms, 45 k-points, cell with vacuum) to 49 s (24 atoms, 78 k-points, cell with vacuum) on 16 vCPUs, summing to 3.1 min.", "Our DFT code, r²SCAN single point, 3 runs (8 atoms): from 36 s (1,183 k-points) to 2.9 min (1,170 k-points) on 4 vCPUs (Intel Xeon), summing to 4.5 min.", "Together these used 3.6 vCPU-hours.", "These runs were for 4 cuts of its faces together."]}}